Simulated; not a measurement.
{"formula": "ScRhTe", "space_group": "F-43m", "property": "surface energy and band edges", "of": {"face": "(1 1 1)", "terminations": ["Te, with Rh at 0.91 Å beneath it as cut", "Sc, with Rh at 0.91 Å beneath it as cut"]}, "method": {"name": "r²SCAN on a slab, with HSE06 for the band edges that are marked so", "program": "dft", "known_error": "In our tests on ten faces, ionisation energies were on average 0.4 eV off in HSE06 and 0.8 in r²SCAN, and up to 1.1 and 1.7 too low (MgO), and seven faces' affinities 0.3 and 0.4 eV off on average, and up to 0.9 and 1.2; the surface energy is untested."}, "notes": ["The band edges given are the crystal's own.", "The surface stress is rough: in our test on one face of a metal, it went from 0.8 to 1.9 N/m with the mesh and the thickness.", "The cut breaks 17.6 Sc–Te (3.14 Å), 5.9 Rh–Te (2.72 Å) and 5.9 Sc–Rh (2.72 Å) bonds per nm², for the two new faces together.", "The slab's two sides differ, so its energy and stress are their means, and any pair of numbers is in the order of the terminations.", "The slab is bare and stoichiometric. A learned potential (PET-OMat) chose its cut and starting positions, from which r²SCAN relaxed it, with its middle held. A reconstruction may have been missed.", "The values leave out spin–orbit coupling."], "caution": "Some of these results are doubtful; see the notes after them.", "structure": {"cell": {"a": 6.276}, "sites": [["Sc", "4a", 0, 0, 0], ["Rh", "4c", 0.25, 0.25, 0.25], ["Te", "4b", 0.5, 0.5, 0.5]], "relaxed_in": "r²SCAN", "starting_structure": "a calculated one from the Materials Project", "slab": {"atoms": 18, "thickness_A": 21.7, "surface_cell": {"a": 4.44, "b": 4.44, "gamma": 120.0}}}, "values": {"mean_surface_energy_J_per_m2": 1.42, "ionisation_energy_eV": [4.95, 3.27], "electron_affinity_eV": [4.12, 2.43], "ionisation_energy_hse06_eV": [5.13, 3.46], "electron_affinity_hse06_eV": [4.14, 2.47], "work_function_eV": [5.04, 3.35], "mean_tensile_surface_stress_averaged_over_directions_N_per_m": 0.9, "outer_atoms_move_out_from_slab_middle_A": [{"Te": -0.11}, {"Sc": -0.07}]}, "ground_state": {"method": "r²SCAN", "program": "dft", "energy_above_hull_meV_per_atom": 0, "magnetic_order": "none"}, "notes_on_the_results": {"notes": ["The slab has no gap, because its faces have states of their own or charge passes between them. Moments or a larger reconstruction could open a gap and lower the energy.", "The band edges in HSE06 rest on its gap for the crystal, of 0.99 eV. In our tests on eight semiconductors of Ru or Ir, HSE06's gaps were 0.3 eV wider than measured on average, and r²SCAN's were the nearer in six.", "HSE06 was run on a mesh that is coarse for a slab with no gap, so its band edges are less sure.", "Another cut of this face gives 1.39 J/m², as the mean of its two sides.", "The remaining notes are on the crystal's structure and ground state.", "Without spin–orbit coupling, a narrow gap in r²SCAN of a compound of Sb, Te, Hg or Tl can be too wide as well as too narrow."]}, "run_times": {"this_property": ["The learned potential PET-OMat, first guess at the structure, which DFT may not use (3 atoms): 7 s on 4 vCPUs (Intel Xeon).", "The learned potential PET-OMat, screening and relaxations of candidate slabs, 3 runs (at most 128 atoms): from 36 s (1 face) to 51 s (7 faces) on 16 vCPUs, summing to 2.1 min.", "r²SCAN relaxation in a fixed cell (21 atoms, 20 k-points, cell with vacuum, 5 steps): 89 s on 4 vCPUs (Intel Xeon 6975P-C).", "r²SCAN single point, 3 runs: from 9 s (6 atoms, 275 k-points) to 57 s (21 atoms, 35 k-points, cell with vacuum) on 4 vCPUs (AMD EPYC), summing to 79 s.", "r²SCAN relaxation in a fixed cell, 8 runs (cell with vacuum): from 13 s (12 atoms, 81 k-points, 4 steps) to 1.9 min (36 atoms, 45 k-points, 5 steps) on 16 vCPUs, summing to 4.8 min.", "r²SCAN relaxation in a fixed cell (12 atoms, 25 k-points, cell with vacuum, 4 steps): 28 s on 4 vCPUs (Intel Xeon).", "r²SCAN single point, 9 runs (cell with vacuum): from 18 s (30 atoms, 25 k-points) to 1.9 min (36 atoms, 104 k-points) on 16 vCPUs, summing to 6.8 min.", "r²SCAN single point, 10 runs: from 10 s (3 atoms, 490 k-points) to 2.7 min (6 atoms, 1,872 k-points) on 4 vCPUs (Intel Xeon), summing to 6.7 min.", "r²SCAN single point with band energies, 2 runs (cell with vacuum): 48 s (30 atoms, 35 k-points, bands at 26 k-points) and 59 s (42 atoms, 25 k-points, bands at 16 k-points) on 16 vCPUs (AMD EPYC).", "r²SCAN single point with band energies, 2 runs (3 atoms, bands at 1 k-point): 5 s (6×6×6 k-mesh) and 5 s (7×7×7 k-mesh) on 4 vCPUs (Intel Xeon).", "HSE06 single point with band energies (3 atoms, 6×6×6 k-mesh, bands at 1 k-point): 11 s on 16 vCPUs (AMD EPYC).", "HSE06 single point (3 atoms, 6×6×6 k-mesh): 7 s on 16 vCPUs (AMD EPYC).", "HSE06 single point, 4 runs (cell with vacuum): from 34 s (12 atoms, 25 k-points) to 1.7 min (24 atoms, 15 k-points) on 16 vCPUs (AMD EPYC), summing to 4.2 min.", "Together these used 6.0 vCPU-hours.", "These runs were for 4 cuts of its faces together."]}}